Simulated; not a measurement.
{"material": "amorphous Zr₂Al₂O₇", "defect": "C in place of O", "method": "These results are calculated by density functional theory, in the hybrid HSE06 unless a key names another functional. The film is modelled by 6 periodic cells, with no surface, which were chosen from 8 for a low energy and a wide gap. First the learned potential PET-MAD-S 1.6 quenched them from the melt at about 60 K/ps, with springs to keep hot anions from pairing. r²SCAN then aged each by keeping whichever of over 100 local disturbances lowered it, and r²SCAN+rVV10 relaxed it to zero stress. Plain r²SCAN then relaxed its atoms once more. Each site is a random O atom of a cell. The film only relaxes about the defect, and isn't melted or annealed with it, so an impurity that was there during growth may be bonded otherwise. Our plane-wave PAW DFT code relaxed each charge at fixed volume and spin, first in r²SCAN (500 eV) from distorted starts and from the neighbouring charges' structures, and then in HSE06 (450 eV) from the best of those, at Γ. Spin–orbit coupling and zero-point motion are left out. Charged cells have Kumagai and Oba's correction, and vertical levels that of Gake et al., both in our own code, with the film's dielectric constants from perturbation theory in r²SCAN, at Γ in one to three of its cells.", "known_error": "In our tests, mostly on vacancies, H and main-group guests in oxides and nitrides, a site's thermodynamic level in HSE06 moved by 0.05 eV in VASP at the same structures (root mean square), by 0.2 in a cell four times as large, and by 0.2 with 60% more starts, which moved a mean of six sites by 0.1. Most hardly moved, and a few by 1 eV or more. Those starts moved HSE06's vertical levels by 0.4 eV, and formation energies in both HSE06 and r²SCAN by 0.2, apart from two sites in Si₃N₄. Where we compared them, HSE06's gaps of such cells lay from about 1.5 eV under measured ones (SiO₂ and AlN) to about 1 over (Nb₂O₅), so whether a level near an edge is in a real film's gap isn't settled.", "check_against_measurements": "In HSE06, eleven vertical levels in amorphous oxides were 0.9 eV from measured absorption, photoemission and detrapping energies (root mean square), which misses our bar of 0.6, though an absorption also has the attraction that these leave out. The error in a change was 1.2 eV, against 2.1 for predicting none. HSE06's thermodynamic levels in two silicate glasses failed against redox potentials in melts: under 80% of pairs were in order, and changes were worse than predicting none. A melt compensates each charge and these cells don't, and the errors follow the defect's charge, by about 1 eV for each unit.", "definitions": "A level is the Fermi level at which two relaxed charges are equal in energy, whatever barrier lies between them. A vertical level keeps the atoms of its first charge, and has no attraction between electron and hole. Each method's edges are its own highest filled and lowest empty levels of the same cell with nothing added. They can be tail states, and they and the film's own traps can lie on the miscoordinated atoms that a fast quench leaves. U is the level at which a charge gains an electron less that at which it loses one. It is given only at sites where every carrier is on or beside the defect, so its mean needn't be the difference of the mean levels. A carrier counts as spread if under about half of it lies in a sphere of 15 atoms' volume. So small a cell can't hold a shallow, hydrogen-like state. A state with no unpaired electron is spin-restricted. Each method has its own state of each charge, which is the lowest that it found, except that one with a spread carrier has to be 0.7 eV lower to count, and one with a carrier trapped elsewhere 0.5 eV. Charges that weren't tried can be lower, as the film itself can trap further carriers. A bond is any contact within 0.45 Å of the covalent radii's sum that no third atom bridges at over 80°. Formation energies have the Fermi level at the method's own valence edge, and exchange atoms with graphite and O₂ molecules. They leave out what the glass itself gained, where undoing the defect shows a gain. An atom's spin or share is that in its Voronoi cell.", "charges_tried": ["+2", "+1", "0", "−1", "−2"], "site": "2 of 6", "place_angstrom": [1.65, 8.02, 4.74], "bonds_of_the_O_that_was_there_in_r2scan": "Al at 1.85, Zr at 2.02, Al at 2.16, Zr at 2.54 Å", "the_host_cells_atoms_by_number_of_bonds_in_r2scan": {"Al": {"4": 7, "5": 10, "6": 3}, "O": {"2": 1, "3": 44, "4": 24, "5": 1}, "Zr": {"5": 1, "6": 4, "7": 10, "8": 5}}, "structure_before_relaxing_made_from_the_r2scan_host": {"lattice_angstrom": [[10.906, -0.056, -0.169], [-0.057, 10.584, 0.031], [-0.17, 0.031, 10.558]], "positions_angstrom": {"Al1": [3.55, 3.93, 9.39], "Al2": [6.1, 5.06, 1.66], "Al3": [6.37, 8.73, 8.16], "Al4": [2.34, 6.41, 5.36], "Al5": [7.37, 2.56, -0.12], "Al6": [3.26, 8.27, 7.89], "Al7": [9.19, 10.02, 7.3], "Al8": [7.34, 7.09, 10.39], "Al9": [6.21, 3.18, 7.43], "Al10": [3.85, 9.82, 2.45], "Al11": [1.69, 1.82, 9.35], "Al12": [5.55, 7.2, 3.31], "Al13": [10.15, 10.46, 10.35], "Al14": [8.52, 5.2, 7.94], "Al15": [10.39, 1.71, 5.35], "Al16": [9.75, 10.48, 2.83], "Al17": [2.32, 9.44, 0.17], "Al18": [3.51, 9.02, 5.2], "Al19": [0.51, 7.87, 9.12], "Al20": [1.7, 11.08, 6.83], "O21": [8.63, 7.05, 11.61], "O22": [9.28, 9.27, 5.56], "O23": [7.06, 4.76, 7.01], "O24": [3.32, 0.02, 4.25], "O25": [10.43, 8.75, 7.73], "O26": [4.67, 5.93, 2.3], "O27": [8.99, 6.41, 6.73], "O28": [6.18, 1.02, -0.25], "O29": [7.41, 1.8, 1.68], "O30": [6.36, 7.21, 7.3], "O31": [5.49, 0.22, 2.3], "O32": [6.04, 6.27, 0.26], "O33": [1.94, 3.55, 8.69], "O34": [9.99, 4.17, 8.03], "O35": [9.24, 3.93, 2.27], "O36": [2.39, 9.46, 6.8], "O37": [4.09, 9.04, 0.71], "O38": [6.7, 1.2, 4.71], "O39": [6.93, 7.88, 4.49], "O40": [4.21, 8.38, 3.57], "O41": [0.64, 4.02, 0.69], "O42": [9.15, 10.62, 1.08], "O43": [0.5, 9.16, -0.08], "O44": [4.7, 9.33, 8.39], "O45": [0.96, 0.86, 5.25], "O46": [6.14, 3.69, 0.49], "O47": [4.06, 6.75, 8.67], "O48": [0.84, 3.34, 3.15], "O49": [7.54, 2.78, 8.6], "O50": [10.92, 3.38, 5.59], "O51": [9.26, 1.2, 6.61], "O52": [9.32, 6.59, 4.29], "O53": [0.67, 1.4, 7.9], "O54": [0.88, 6.72, 7.64], "O55": [3.35, 5.02, 0.09], "O56": [2.49, 0.24, 9.57], "O57": [-0.05, 6.53, 10.08], "O58": [3.41, 3.38, 2.35], "O59": [6.54, 8.3, 1.95], "O60": [11.32, 0.77, 2.28], "O61": [11.07, 1.51, 10.19], "O62": [7.11, 5.95, 2.95], "O63": [2.27, 8.2, 9.41], "O64": [4.89, 4.11, 8.3], "O65": [5.38, 5.88, 4.95], "O66": [2.07, 9.42, 2.02], "O67": [2.35, 6.92, 1.37], "O68": [2.64, 5.55, 3.83], "O69": [3.66, 2.33, 10.12], "O70": [8.97, 2.99, 10.47], "O71": [9.2, 0.17, 8.93], "O72": [9.46, 1.5, 3.8], "O73": [3.62, 7.45, 6.23], "O74": [7.02, 8.71, 9.83], "O75": [3.27, 2.56, 4.76], "O76": [5.43, 3.31, 5.74], "O77": [3.28, 1.29, 7.22], "O78": [8.42, 4.11, 4.71], "O79": [0.2, 5.95, 2.46], "O80": [8.19, 5.76, 9.53], "O81": [10.3, 8.76, 2.85], "O82": [5.84, 3.52, 2.98], "O83": [8.05, 9.89, 3.18], "O84": [5.15, 9.82, 5.7], "O85": [5.7, 1.45, 7.48], "O86": [7.44, 9.72, 7.21], "O87": [2.92, 5.02, 6.4], "O88": [0.59, 5.84, 5.43], "O89": [3.26, 0.96, 1.84], "Zr90": [4.24, 4.26, 4.19], "Zr91": [4.08, 6.97, 0.2], "Zr92": [8.42, 7.77, 2.87], "Zr93": [4.92, 5.83, 7.11], "Zr94": [7.63, 2.58, 3.56], "Zr95": [2.12, 1.52, 3.42], "Zr96": [1.18, 7.86, 2.78], "Zr97": [10.49, 2.47, 1.46], "Zr98": [7.51, 5.91, 5.24], "Zr99": [4.69, 1.32, 5.65], "Zr100": [6.97, 10.15, 1.22], "Zr101": [7.13, 9.82, 5.18], "Zr102": [10.48, 7.59, 5.98], "Zr103": [9.57, 2.16, 8.51], "Zr104": [4.47, 0.68, 8.89], "Zr105": [0.96, 4.65, 7.22], "Zr106": [4.93, 2.12, 1.46], "Zr107": [10.36, 4.63, 3.93], "Zr108": [2.13, 4.92, 1.82], "Zr109": [9.77, 5.38, 10.95], "C110": [1.65, 8.02, 4.74]}}, "gap_in_hse06_ev": 5.45, "gap_in_r2scan_ev": 4.21, "levels": [{"charges": "+2/+1", "above_valence_edge_in_hse06_ev": 2.51, "below_conduction_edge_in_hse06_ev": 2.93, "above_valence_edge_in_r2scan_ev": 1.61}, {"charges": "+1/0", "above_valence_edge_in_hse06_ev": 2.82, "below_conduction_edge_in_hse06_ev": 2.63, "above_valence_edge_in_r2scan_ev": 2.09}, {"charges": "0/−1", "above_valence_edge_in_hse06_ev": 3.54, "below_conduction_edge_in_hse06_ev": 1.91, "above_valence_edge_in_r2scan_ev": 2.49}, {"charges": "−1/−2", "above_valence_edge_in_hse06_ev": 3.46, "below_conduction_edge_in_hse06_ev": 1.98, "above_valence_edge_in_r2scan_ev": 2.69}, {"charges": "0/−2", "above_valence_edge_in_hse06_ev": 3.5, "below_conduction_edge_in_hse06_ev": 1.95, "above_valence_edge_in_r2scan_ev": 2.59}], "vertical_levels": [{"from_charge": "+2", "to_charge": "+1", "above_valence_edge_in_hse06_ev": 4.32, "below_conduction_edge_in_hse06_ev": 1.13}, {"from_charge": "+1", "to_charge": "+2", "above_valence_edge_in_hse06_ev": 0.89, "below_conduction_edge_in_hse06_ev": 4.56}, {"from_charge": "+1", "to_charge": "0", "above_valence_edge_in_hse06_ev": 4.1, "below_conduction_edge_in_hse06_ev": 1.34}, {"from_charge": "0", "to_charge": "+1", "above_valence_edge_in_hse06_ev": 1.57, "below_conduction_edge_in_hse06_ev": 3.88}, {"from_charge": "−1", "to_charge": "0", "above_valence_edge_in_hse06_ev": 1.39, "below_conduction_edge_in_hse06_ev": 4.06}, {"from_charge": "−1", "to_charge": "−2", "above_valence_edge_in_hse06_ev": 4.53, "below_conduction_edge_in_hse06_ev": 0.91}, {"from_charge": "−2", "to_charge": "−1", "above_valence_edge_in_hse06_ev": 2.38, "below_conduction_edge_in_hse06_ev": 3.06}], "u_by_charge_in_hse06_ev": {"+1": 0.31, "0": 0.72, "−1": -0.08}, "states_in_hse06": [{"charge": "+2", "unpaired_electrons": 0, "carriers": "on or beside the defect", "lowest_of_the_charges_tried_at_fermi_levels": "below 2.51 eV", "formation_energy_in_r2scan_ev": 4.64, "correction_included_in_hse06_ev": 0.38, "bonds_of_the_added_C": "O at 1.32, Zr at 2.32, Zr at 2.44 Å", "new_bonds_between_anions": ["O81–C110 at 1.32 Å"], "other_minima": [{"uncorrected_energy_over_this_in_hse06_ev": 0.06, "unpaired_electrons": 0}, {"uncorrected_energy_over_this_in_hse06_ev": 0.17, "unpaired_electrons": 2}], "unpaired_electrons_tried_in_either_method": [0, 2], "starts": {"HSE06": 3, "r²SCAN": 17}, "largest_force_ev_per_angstrom": 0.009, "relaxed_positions_of_atoms_that_moved_over_0.15_angstrom": {"Al4": [2.43, 6.19, 5.34], "Al16": [9.65, 10.6, 2.86], "Al17": [2.43, 9.56, 0.15], "Al18": [3.68, 9.05, 5.16], "O26": [4.67, 5.78, 2.38], "O29": [7.67, 1.73, 1.68], "O35": [9.35, 4.06, 2.21], "O36": [2.26, 9.38, 6.66], "O42": [9.13, 10.28, 1.12], "O47": [3.93, 6.77, 8.59], "O54": [0.71, 6.67, 7.81], "O57": [0.03, 6.77, 10.46], "O68": [2.69, 5.36, 3.86], "O73": [3.48, 7.44, 6.07], "O81": [10.42, 8.87, 3.09], "O88": [0.68, 6.01, 5.46], "Zr90": [4.35, 4.16, 4.13], "Zr96": [0.79, 7.85, 1.79], "C110": [0.35, 8.25, 4.03]}}, {"charge": "+1", "unpaired_electrons": 1, "carriers": "on or beside the defect", "lowest_of_the_charges_tried_at_fermi_levels": "above 2.51 eV and below 2.82 eV", "formation_energy_in_r2scan_ev": 6.25, "correction_included_in_hse06_ev": 0.13, "bonds_of_the_added_C": "O at 1.37, Al at 2.15, Al at 2.17, Zr at 2.27 Å", "new_bonds_between_anions": ["O36–C110 at 1.37 Å"], "atoms_with_most_spin": [{"atom": "C110", "spin": 0.58}, {"atom": "O36", "spin": 0.15, "from_the_added_atom_angstrom": 1.4, "bonds": "C at 1.37, Al at 1.85, Zr at 2.21 Å"}], "other_minima": [{"uncorrected_energy_over_this_in_hse06_ev": 0.31, "unpaired_electrons": 1}, {"uncorrected_energy_over_this_in_hse06_ev": 0.72, "unpaired_electrons": 1}, {"uncorrected_energy_over_this_in_hse06_ev": 1.1, "unpaired_electrons": 3}], "unpaired_electrons_tried_in_either_method": [1, 3], "starts": {"HSE06": 4, "r²SCAN": 19}, "largest_force_ev_per_angstrom": 0.036, "relaxed_positions_of_atoms_that_moved_over_0.15_angstrom": {"Al6": [3.49, 8.18, 8.08], "Al11": [1.47, 1.7, 9.15], "Al18": [3.76, 9.0, 4.97], "Al20": [1.52, 10.89, 6.55], "O25": [10.19, 8.64, 7.82], "O30": [6.33, 7.22, 7.46], "O33": [1.98, 3.36, 8.62], "O36": [1.21, 9.12, 6.14], "O37": [4.03, 8.97, 0.59], "O40": [4.3, 8.36, 3.41], "O45": [0.91, 0.95, 5.05], "O47": [4.07, 6.71, 8.84], "O53": [0.62, 1.17, 7.71], "O56": [2.49, 0.37, 9.66], "O57": [0.06, 6.57, 10.17], "O61": [10.96, 1.55, 10.05], "O63": [2.15, 8.42, 9.14], "O68": [2.69, 5.68, 3.9], "O69": [3.95, 2.35, 10.16], "O73": [3.58, 7.66, 6.36], "O77": [3.23, 0.48, 7.01], "O85": [5.42, 1.56, 7.53], "Zr91": [4.17, 6.87, 0.37], "Zr103": [9.39, 2.16, 8.45], "C110": [1.67, 8.44, 5.04]}}, {"charge": "0", "unpaired_electrons": 0, "carriers": "on or beside the defect", "lowest_of_the_charges_tried_at_fermi_levels": "above 2.82 eV and below 3.50 eV", "formation_energy_in_r2scan_ev": 8.34, "bonds_of_the_added_C": "O at 1.48, Al at 2.04, Zr at 2.14, Al at 2.19, Zr at 2.38 Å", "new_bonds_between_anions": ["O36–C110 at 1.48 Å"], "other_minima": [{"uncorrected_energy_over_this_in_hse06_ev": 1.04, "unpaired_electrons": 2}], "unpaired_electrons_tried_in_either_method": [0, 2], "starts": {"HSE06": 2, "r²SCAN": 19}, "largest_force_ev_per_angstrom": 0.014, "relaxed_positions_of_atoms_that_moved_over_0.15_angstrom": {"Al6": [3.47, 8.18, 8.1], "Al11": [1.45, 1.67, 9.1], "Al18": [3.71, 8.94, 4.99], "Al20": [1.52, 10.82, 6.53], "O25": [10.21, 8.66, 7.81], "O30": [6.36, 7.21, 7.52], "O33": [1.97, 3.33, 8.62], "O36": [1.35, 9.06, 6.22], "O40": [4.32, 8.35, 3.43], "O45": [0.9, 0.91, 5.04], "O47": [4.07, 6.72, 8.87], "O53": [0.59, 1.1, 7.68], "O54": [0.74, 6.63, 7.7], "O56": [2.47, 0.38, 9.68], "O57": [0.06, 6.61, 10.21], "O61": [10.95, 1.55, 10.02], "O63": [2.15, 8.4, 9.18], "O67": [2.43, 6.89, 1.51], "O69": [3.95, 2.35, 10.17], "O73": [3.67, 7.64, 6.4], "O77": [3.21, 0.54, 7.05], "O85": [5.43, 1.54, 7.54], "O87": [2.92, 5.15, 6.55], "Zr91": [4.15, 6.87, 0.4], "Zr96": [1.19, 7.94, 2.91], "Zr103": [9.35, 2.17, 8.45], "C110": [1.62, 8.3, 4.98]}}, {"charge": "−1", "unpaired_electrons": 1, "carriers": "on or beside the defect", "formation_energy_in_r2scan_ev": 10.82, "correction_included_in_hse06_ev": 0.11, "bonds_of_the_added_C": "Al at 1.98, Zr at 2.10, Al at 2.27, Zr at 2.29 Å", "atoms_with_most_spin": [{"atom": "C110", "spin": 0.68}], "unpaired_electrons_tried_in_either_method": [1], "starts": {"HSE06": 1, "r²SCAN": 14}, "largest_force_ev_per_angstrom": 0.01, "relaxed_positions_of_atoms_that_moved_over_0.15_angstrom": {"Al11": [1.57, 1.76, 9.23], "O69": [3.85, 2.36, 10.15], "O81": [10.22, 8.8, 2.7], "C110": [1.47, 8.1, 4.83]}}, {"charge": "−2", "unpaired_electrons": 0, "lowest_of_the_charges_tried_at_fermi_levels": "above 3.50 eV", "formation_energy_in_r2scan_ev": 13.51, "correction_included_in_hse06_ev": 0.47, "bonds_of_the_added_C": "Al at 1.95, Zr at 2.05, Al at 2.10, Zr at 2.18 Å", "unpaired_electrons_tried_in_either_method": [0], "starts": {"HSE06": 1, "r²SCAN": 8}, "largest_force_ev_per_angstrom": 0.025, "relaxed_positions_of_atoms_that_moved_over_0.15_angstrom": {"Al8": [7.3, 7.18, 10.59], "Al12": [5.44, 6.99, 3.52], "Al18": [3.35, 8.97, 5.13], "O21": [8.68, 6.89, 11.71], "O26": [4.59, 5.79, 2.4], "O30": [6.36, 7.2, 7.13], "O59": [6.88, 8.34, 1.55], "O68": [2.63, 5.38, 3.91], "O74": [7.16, 8.65, 9.66], "O81": [10.18, 8.8, 2.69], "Zr98": [7.55, 6.0, 5.35], "Zr100": [7.06, 10.26, 1.14], "Zr102": [10.63, 7.67, 5.83], "C110": [1.48, 8.09, 4.76]}}]}